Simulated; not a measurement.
{"formula": "Nb5Si3", "space_group": "I4/mcm", "property": "relaxed structure and ground state", "method": {"name": "PBEsol", "program": "dft", "in_general": "The crystal is relaxed with density functional theory in a plane-wave PAW code, using PBEsol, a GGA functional, with spin. DFT starts from a learned potential's guess (PET-MAD or PET-OMat) where that lies near the starting structure, and from the starting structure too where the guess goes far. A few collinear magnetic orders are tried wherever a moment survives, and the relaxation keeps the starting symmetry unless such an order lowers it. All this is at 0 K, for perfectly ordered crystals, without zero-point energy, spin–orbit coupling, a Hubbard U or long-range dispersion forces."}, "values": {"volume_Å3_per_atom": 15.82, "density_g_per_cm3": 7.2, "formation_energy_eV_per_atom": -0.734, "band_gap_eV": 0.0, "magnetic_order": "none"}, "structure": {"cell": {"a": 6.548, "c": 11.807}, "sites": [["Nb", "4c", 0, 0, 0], ["Nb", "16l", 0.166, 0.666, 0.1492], ["Si", "4a", 0, 0, 0.25], ["Si", "8h", 0.3706, 0.8706, 0]], "relaxed_in": "PBEsol", "starting_structure": "a measured one from the Crystallography Open Database", "before_relaxation": {"space_group": "I4/mcm", "cell": {"a": 6.57, "c": 11.884}, "sites": [["Nb", "4c", 0, 0, 0], ["Nb", "16l", 0.166, 0.666, 0.15], ["Si", "4a", 0, 0, 0.25], ["Si", "8h", 0.375, 0.875, 0]]}}, "measured": ["Measured at an unlisted temperature: a = 6.570 Å and c = 11.884 Å (Monatshefte für Chemie 86, 859, 1955; COD 1528784). The relaxed volume is 1.3% smaller. In the measured cell, the relaxed fractional coordinates put every atom within 0.05 Å of its measured place. One Si atom's nearest Si in the measured crystal lies at 2.32 Å, and in the relaxed one those two lie 2.40 Å apart. Either the calculation or the measurement may be at fault, since published coordinates are often much less sure than the cell."], "notes_on_the_results": {"notes": ["Relaxed Nb₅Si₃: space group I4/mcm, 16 atoms in the primitive cell, 15.82 Å³ per atom, 7.20 g/cm³", "Neighbours: Nb1 has 6 Si (4 at 2.57 and 2 at 2.95 Å) and 8 Nb at 3.01 Å. Nb2 has 5 Si (1 at 2.59, 2 at 2.63 and 2 at 2.72 Å) and 11 Nb at 2.84 to 3.52 Å. Si1 has 10 Nb (8 at 2.72 and 2 at 2.95 Å). Si2 has 1 Si at 2.40 Å and 8 Nb (2 at 2.57, 2 at 2.59 and 4 at 2.63 Å).", "Formation energy: −0.734 eV per atom, from bcc Nb (space group Im-3m) and Si (space group Fd-3m).", "Magnetism: no moments. No lower state came from starting with parallel spins.", "Band gap (PBEsol): none, so it is a metal. The density of states at the Fermi level, averaged over about 0.1 eV, is 0.40 per eV per atom."]}, "run_times": {"this_calculation": ["PBEsol single point, 5 runs (16 atoms): from 17 s (32 k-points, spin-polarised) to 60 s (432 k-points) on 4 vCPUs (Intel Xeon), summing to 2.8 min.", "PBEsol relaxation (16 atoms, 144 k-points, 6 steps): 50 s on 4 vCPUs (Intel Xeon).", "PBEsol single point with band energies (16 atoms, 200 k-points, bands at 90 k-points): 5 s on 16 vCPUs (AMD EPYC).", "Together these used 16 vCPU-minutes."]}}